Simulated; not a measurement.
{"formula": "CuMnInSe3", "space_group": "Cm", "property": "infrared spectrum", "method": {"name": "r²SCAN+rVV10, from the harmonic vibrations at Γ and the Born charges, with those charges from Berry phases, and with the electronic permittivity in PBEsol+U (U = 3.9 eV on Mn)", "program": "dft", "known_error": "In our tests of r²SCAN on 200 measured infrared and Raman lines of 41 crystals, half of the frequencies were within 1.6% and nine in ten within 7%, soft ones worst, but no intensity was compared with a measurement; none of those tests was on a magnet."}, "notes": ["By symmetry, the optical modes are 10A′ + 5A″, seen in both Raman and infrared spectra.", "Only a few kinds of bond are examined in naming a mode's motion, so it may also stretch others.", "The magnetic order has less symmetry than the atoms, and the modes are averaged over its domains, so any splitting that it causes is left out.", "The lines are at their harmonic, transverse frequencies. Stability away from Γ wasn't calculated. Intensities are areas, averaged over directions and for a mole of the formula as it's written. A relative one has the largest as 100. Brackets give the direction of the field that is absorbed. Only the main shares of the kinetic energy are given.", "The remaining notes are on the crystal's structure and ground state.", "Without a U, the gap in r²SCAN+rVV10 of a compound with moments on an open d shell can be several times too narrow.", "r²SCAN+rVV10 can choose the wrong magnetic order, or give one to a crystal that really has none."], "structure": {"cell": {"a": 13.602, "b": 4.104, "c": 5.775, "beta": 115.13}, "sites": [["Cu", "2a", 0, 0, 0], ["Mn", "2a", 0.3407, 0, 0.3521], ["In", "2a", 0.6657, 0, 0.6893], ["Se", "2a", 0.1631, 0, 0.402], ["Se", "2a", 0.4975, 0, 0.7837], ["Se", "2a", 0.8455, 0, 0.1049]], "relaxed_in": "r²SCAN+rVV10", "starting_structure": "a calculated one, made by putting other elements into a structure from the Materials Project or the Crystallography Open Database and relaxing it with the learned potential PET-OMat"}, "values": {"infrared_active_lines": 15, "strongest_line_cm-1": null}, "ground_state": {"method": "r²SCAN+rVV10", "program": "dft", "energy_above_hull_meV_per_atom": 24, "magnetic_order": "antiferromagnetic"}, "notes_on_the_results": {"notes": ["HSE06 gave no electronic permittivity. The response to a field didn't converge with the k-points of our usual mesh, and no finer one was run. So PBEsol stood in for HSE06, with a U of 3.9 eV on Mn. In our tests PBEsol+U's value was 8 to 34% above HSE06's in seven magnets, and 81% in one with a narrow gap, so it doesn't compare well with another crystal's in HSE06. In PBEsol+U the least direct gap is only 0.18 eV, under our limit of 0.3 eV, below which the response to a field may not be converged. So the spectrum's numbers are only as calculated, and none but the number of lines counts as a value.", "The Born charges, as means over directions and each element's atoms, are 0.93 for Cu, 1.89 for Mn, 2.81 for In and −1.88 for Se. A line's dipole needn't follow from the mean Born charges, since their principal values run from −2.41 to −1.10 for Se.", "The highest longitudinal wave lies at 246 cm⁻¹."]}, "run_times": {"this_property": ["r²SCAN+rVV10 finite-difference Γ-point phonons with their ground state (12 atoms, 144 k-points, spin-polarised): 12 min on 16 vCPUs (AMD EPYC).", "r²SCAN+rVV10 single point with Berry-phase polarisation, 37 runs (12 atoms, 210 k-points, spin-polarised): 27 s to 3.5 min each on 16 vCPUs, summing to 41 min.", "HSE06 single point (12 atoms, 36 k-points, spin-polarised): 47 s on 16 vCPUs (AMD EPYC).", "HSE06 DFPT permittivity and Born charges with their ground state (12 atoms, 36 k-points, spin-polarised): 31 min on 32 vCPUs (AMD EPYC).", "PBEsol+U single point, 4 runs (12 atoms, spin-polarised): from 13 s (24 k-points, light settings) to 26 s (48 k-points) on 4 vCPUs, summing to 83 s.", "PBEsol+U single point (12 atoms, 144 k-points, spin-polarised): 50 s on 16 vCPUs (Intel Xeon).", "PBEsol+U search for the lowest filling of the orbitals, 2 runs (12 atoms, 8 k-points, spin-polarised, light settings): 8 to 15 s each on 4 vCPUs.", "PBEsol+U single point with band energies, 4 runs (12 atoms, 144 k-points, spin-polarised): from 17 s (bands at 23 k-points) to 70 s (bands at 250 k-points) on 16 vCPUs (AMD EPYC), summing to 2.2 min.", "PBEsol+U DFPT permittivity and Born charges with their ground state (12 atoms, 144 k-points, 510-point k-mesh for the density and further k-points of its own for the field's response, spin-polarised): 8.7 min on 32 vCPUs (Intel Xeon).", "Together these used 36 vCPU-hours."]}}